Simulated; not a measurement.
{"formula": "Hf3O3N2", "space_group": "Cmcm", "property": "spin–orbit splittings at the band edges", "method": {"name": "r²SCAN with spin–orbit coupling", "program": "dft", "known_error": "In our tests on 11 semiconductors with no atom heavier than tellurium, r²SCAN's split-off energies were typically 5% under the measured ones (in Carrier and Wei, arXiv:cond-mat/0403409), while its gaps are usually too narrow, and its spin splittings have had only one test against measurement (Sakano et al., arXiv:1205.3005)."}, "notes": ["The bands, and so the gap, were made self-consistent with spin–orbit coupling, with no atom moved.", "The crystal has an inversion, which with time reversal keeps every level twofold, so no band's spins are split.", "Coordinates of k are in the reciprocal axes of the conventional cell.", "The remaining notes are on the crystal's structure and ground state.", "The gap in r²SCAN is typically 20 to 30% too narrow, by our tests."], "caution": "The crystal's structure or ground state is in some doubt; see the notes after the results.", "values": {"r²SCAN_gap_without_the_coupling_eV": 3.73, "r²SCAN_gap_with_the_coupling_eV": 3.73, "valence_top_at": "Γ", "conduction_bottom_at": "zone-boundary point k = (0, 1, 0)", "valence_spin_splitting_meV": 0, "valence_spin_splitting_coefficient_α_eV_Å": 0, "conduction_spin_splitting_meV": 0, "conduction_spin_splitting_coefficient_α_eV_Å": 0}, "structure": {"cell": {"a": 4.031, "b": 10.51, "c": 10.535}, "sites": [["Hf", "4c", 0, 0.1918, 0.25], ["Hf", "8f", 0, 0.1438, 0.5571], ["O", "4c", 0, 0.7519, 0.25], ["O", "8f", 0, 0.0436, 0.116], ["N", "8f", 0, 0.3008, 0.0789]], "relaxed_in": "r²SCAN", "starting_structure": "a calculated one from the Materials Project"}, "ground_state": {"method": "r²SCAN", "program": "dft", "energy_above_hull_meV_per_atom": 25, "magnetic_order": "none"}, "notes_on_the_results": {"notes": ["Without the coupling, neither edge is a threefold level that lies clear of the other bands, so no split-off energy is given.", "The remaining notes are on the crystal's structure and ground state.", "The crystal lies 25 meV per atom above another structure of this formula, one from our own calculations in space group Cmc2_1."]}, "run_times": {"this_property": ["r²SCAN+SOC single point with band energies (16 atoms, 48 k-points, with a search for the band edges over many further k-points): 14 s on 16 vCPUs (AMD EPYC)."]}}